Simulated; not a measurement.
{"formula": "LiCuPa2S5", "space_group": "Cmc2_1", "property": "magnetic ground state among collinear orders", "method": {"name": "r²SCAN", "program": "dft", "known_error": "On compounds of Ce, Yb and the actinides in our tests, it told rightly whether a magnet has a net moment or is an antiferromagnet in 29 of 41, and gave moments to 30 of 43 that have no magnetic order. Its competing phases and elements may have used any of our builds. Put on one zero, their energies agreed within 0.13 meV per atom in nine of ten, but about one magnetic run in fifty ended in another state."}, "notes": ["The moments are spins alone, and a site's is that within a sphere whose radius is about 0.4 of its atom's shortest bond.", "A label such as Pa1 counts that element's sites, in the structure's order.", "The values with spin–orbit coupling rest on a further run, with no atom moved and the spins started along c. All the others leave it out.", "Few compounds of Pa have been made, so a missing competing phase is likelier than usual.", "A partly filled 5f shell has several states in r²SCAN, and a calculation can end in one that is up to 0.1 eV per atom above the lowest, with another gap and another ranking of the magnetic orders.", "The moments on protactinium are the spins alone, without the orbital moment, which opposes the spin and is usually as large or larger. The real moments on protactinium, and their order, may be quite different, or they may vanish.", "The fillings of the 5f orbitals in these states weren't compared, so some of the difference between them may not be a coupling of the spins.", "r²SCAN puts the filled 5f levels of protactinium too high and the empty ones too low, so the real gap may be much wider than r²SCAN's.", "The ground state's band edges weren't searched for again with spin–orbit coupling, so its gap with that may be too wide. The ground state's two gaps alone don't show whether spin–orbit coupling has inverted the bands."], "caution": "Some of these results are doubtful; see the notes after them.", "values": {"magnetic_order": "antiferromagnetic", "kind_of_order_is_decided_in_this_method": true, "net_moment_μB_per_formula_unit": 0.0, "site_moments_μB": {"Pa1": [0.69, -0.69], "Pa2": [0.7, -0.7]}, "with_spin_orbit": {"sizes_of_spin_moments_μB": {"Pa": 0.62}}, "without_it_on_the_same_k_points": {"sizes_of_spin_moments_μB": {"Pa": 0.69}}, "list_of_orders": [{"order": "the ground state's order (spins opposed in all of the Pa1–Pa2 pairs at 4.04 Å, all at 4.26 Å, none at 4.71 Å, all at 5.51 Å, all at 5.68 Å and none of the Pa1–Pa1 pairs at 6.92 Å)", "energy_meV_per_magnetic_atom": -23}, {"order": "spins opposed in all of the Pa1–Pa2 pairs at 4.04 Å, all at 4.26 Å, all at 4.71 Å, all at 5.51 Å, all at 5.68 Å and none of the Pa1–Pa1 pairs at 6.92 Å", "energy_meV_per_magnetic_atom": -22}, {"order": "spins opposed in all of the Pa1–Pa2 pairs at 4.04 Å, none at 4.26 Å, none at 4.71 Å, all at 5.51 Å, none at 5.68 Å and all of the Pa1–Pa1 pairs at 6.92 Å", "energy_meV_per_magnetic_atom": -12.5}, {"order": "parallel spins", "energy_meV_per_magnetic_atom": 0}]}, "structure": {"cell": {"a": 3.749, "b": 15.732, "c": 11.461}, "sites": [["Li", "4a", 0, 0.1739, 0], ["Cu", "4a", 0, 0.4492, 0.3954], ["Pa", "4a", 0, 0.1227, 0.3141], ["Pa", "4a", 0, 0.1252, 0.6647], ["S", "4a", 0, 0.0056, 0.9823], ["S", "4a", 0, 0.3051, 0.6567], ["S", "4a", 0, 0.3118, 0.3279], ["S", "4a", 0, 0.3329, 0.9892], ["S", "4a", 0, 0.4946, 0.7157]], "relaxed_in": "r²SCAN", "starting_structure": "a calculated one from the Alexandria database"}, "ground_state": {"method": "r²SCAN", "program": "dft", "energy_above_hull_meV_per_atom": 31}, "notes_on_the_results": {"notes": ["By their coarse meshes of k-points, the list's energies can be several meV off.", "Spins are parallel out to 3.75 Å, and opposed in all of the Pa1–Pa2 pairs at 4.02 Å and in all at 4.26 Å. The pairs that S bridges at over 140° are Pa–S–Pa at 5.50 Å (152°) and 5.67 Å (168°), all opposed.", "This is the lowest state found from 15 collinear starts. The list's distances and energies, per Pa, are from rougher runs with fewer k-points, on the structure relaxed from parallel spins. With the two compared states relaxed and with the full k-points, this state lies 23 meV per Pa below parallel spins. The list leaves out further states, from −12.2 up."]}}